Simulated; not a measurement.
{"formula": "LiCa4B3N6", "space_group": "Im-3m", "property": "refractive index and optical absorption", "method": {"name": "r²SCAN by independent particles, moved to HSE06's gap, without excitons, local fields, phonons or spin–orbit coupling", "program": "dft", "known_error": "In our tests on 54 crystals with direct gaps over 1.2 eV, it missed the refractive index measured below the gap by 3% on average, while Abbe numbers were about a quarter too high, and absorption near the edge was often only half the measured."}, "notes": ["The onsets share the error of HSE06's gap. In our tests on 150 semiconductors to which it gave 1 to 4 eV, HSE06 missed the measured gap by 0.3 eV on average, and was up to about 1 eV too narrow in ionic ones.", "The remaining notes are on the crystal's structure and ground state.", "The gap in r²SCAN is typically 20 to 30% too narrow, by our tests."], "values": {"refractive_index_at_long_wavelengths": 2.03, "electronic_permittivity": 4.11, "refractive_index_at_589_nm": 2.09, "abbe_number": 25, "onset_of_direct_absorption_at_1_per_μm_eV": 4.54, "onset_above_band_gap_eV": 1.2, "onset_of_direct_absorption_at_10_per_μm_eV": 4.76, "direct_absorption_at_589_nm_per_μm": 0, "efficiency_of_an_ideal_solar_cell_0.5_μm_thick_by_direct_absorption_percent": 0.0}, "structure": {"cell": {"a": 7.085}, "sites": [["Li", "2a", 0, 0, 0], ["Ca", "8c", 0.25, 0.25, 0.25], ["B", "6b", 0, 0.5, 0.5], ["N", "12e", 0.312, 0, 0]], "relaxed_in": "r²SCAN", "starting_structure": "a measured one from the Crystallography Open Database"}, "ground_state": {"method": "r²SCAN", "program": "dft", "energy_above_hull_meV_per_atom": 0, "magnetic_order": "none"}, "notes_on_the_results": {"notes": ["Every transition is moved up by 0.64 eV, which makes the least direct gap 4.18 eV, as in HSE06. The band gap in HSE06 is 3.35 eV, and without phonons nothing is absorbed between the two.", "The transition across r²SCAN's least direct gap, at Γ, is forbidden or nearly so: its Kane energy 2|p|²/m is under 0.01 eV. The first transition at that point whose mean Kane energy is 1 eV or more lies 1.34 eV higher.", "Direct absorption that is under 1 per μm, but can still matter in a thick piece, begins at the least direct gap of 4.18 eV.", "Up to 11 eV, the mean ε₂, smoothed, has peaks of 5.5 at 5.6 eV and 6.6 at 8.9 eV."]}, "run_times": {"this_property": ["HSE06 single point with band energies (14 atoms, 4×4×4 k-mesh, bands at 1 k-point): 10 s on 16 vCPUs (AMD EPYC).", "r²SCAN single point with independent-particle optics, 2 runs (14 atoms, 5×5×5 k-mesh): 7 s (1 k-point for the optics, 44 empty bands) and 41 s (60 empty bands) on 4 vCPUs (AMD EPYC).", "Together these used 5.9 vCPU-minutes."]}}